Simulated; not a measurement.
{"formula": "LaNiO2(O2)", "space_group": "P-1", "property": "infrared spectrum", "method": {"name": "r²SCAN+U (U = 2.4 eV on Ni), from the harmonic vibrations at Γ and the Born charges, with those charges from Berry phases, and with the electronic permittivity in HSE06", "program": "dft", "known_error": "In our tests of r²SCAN on 200 measured infrared and Raman lines of 41 crystals, half of the frequencies were within 1.6% and nine in ten within 7%, soft ones worst, but no intensity was compared with a measurement; none of those tests was on a magnet."}, "notes": ["In our tests HSE06's electronic permittivity was 5% below the measured one in MnO, and 7 to 25% below PBEsol+U's in four oxides.", "By symmetry, the optical modes are 6Ag, seen in Raman spectra alone; and 9Au, seen in infrared spectra alone.", "Only a few kinds of bond are examined in naming a mode's motion, so it may also stretch others.", "The lines are at their harmonic, transverse frequencies. Stability away from Γ wasn't calculated. Intensities are areas, averaged over directions and for a mole of the formula as it's written. A relative one has the largest as 100, and is null where symmetry forbids the line. Only the main shares of the kinetic energy are given.", "The remaining notes are on the crystal's structure and ground state.", "In our tests on oxides, the gap in r²SCAN with a U missed measured ones by 0.5 eV on average, and was about as often too wide as too narrow.", "r²SCAN+U can choose the wrong magnetic order, or give one to a crystal that really has none."], "structure": {"cell": {"a": 3.977, "b": 4.021, "c": 5.732, "alpha": 72.42, "beta": 74.47, "gamma": 63.64}, "sites": [["La", "1a", 0, 0, 0], ["Ni", "1h", 0.5, 0.5, 0.5], ["O", "2i", 0.0032, 0.1676, 0.5211], ["O", "2i", 0.382, 0.3886, 0.8322]], "relaxed_in": "r²SCAN+U (U = 2.4 eV on Ni)", "starting_structure": "a calculated one from the Alexandria database"}, "values": {"infrared_active_lines": 9, "strongest_line_cm-1": 603, "its_intensity_km_per_mol": 1336, "total_intensity_km_per_mol": 3432, "highest_polar_longitudinal_frequency_cm-1": 737, "lines": [{"frequency_cm-1": 91, "symmetry": "Au", "relative_intensity": 5, "raman_active": false, "kinetic_energy": "La 39%, Ni 33%, O 28%"}, {"frequency_cm-1": 130, "symmetry": "Au", "relative_intensity": 15, "raman_active": false, "kinetic_energy": "La 46%, Ni 30%, O 24%"}, {"frequency_cm-1": 199, "symmetry": "Au", "relative_intensity": 24, "raman_active": false, "kinetic_energy": "La 43%, O 35%, Ni 21%"}, {"frequency_cm-1": 234, "symmetry": "Au", "relative_intensity": 36, "raman_active": false, "kinetic_energy": "O 85%"}, {"frequency_cm-1": 245, "symmetry": "Ag", "relative_intensity": null, "raman_active": true, "kinetic_energy": "O 100%", "motion": "turns O₂ groups"}, {"frequency_cm-1": 297, "symmetry": "Au", "relative_intensity": 11, "raman_active": false, "kinetic_energy": "O 57%, Ni 43%"}, {"frequency_cm-1": 312, "symmetry": "Ag", "relative_intensity": null, "raman_active": true, "kinetic_energy": "O 100%"}, {"frequency_cm-1": 355, "symmetry": "Au", "relative_intensity": 4, "raman_active": false, "kinetic_energy": "O 84%, Ni 16%", "motion": "shifts O₂ groups"}, {"frequency_cm-1": 392, "symmetry": "Au", "relative_intensity": 15, "raman_active": false, "kinetic_energy": "O 91%"}, {"frequency_cm-1": 423, "symmetry": "Ag", "relative_intensity": null, "raman_active": true, "kinetic_energy": "O 100%"}, {"frequency_cm-1": 544, "symmetry": "Au", "relative_intensity": 47, "raman_active": false, "kinetic_energy": "O 60%, Ni 40%", "motion": "shifts O₂ groups"}, {"frequency_cm-1": 555, "symmetry": "Ag", "relative_intensity": null, "raman_active": true, "kinetic_energy": "O 100%", "motion": "turns O₂ groups"}, {"frequency_cm-1": 603, "symmetry": "Au", "relative_intensity": 100, "raman_active": false, "kinetic_energy": "O 62%, Ni 38%", "motion": "stretches Ni–O"}, {"frequency_cm-1": 625, "symmetry": "Ag", "relative_intensity": null, "raman_active": true, "kinetic_energy": "O 100%", "motion": "stretches Ni–O"}, {"frequency_cm-1": 877, "symmetry": "Ag", "relative_intensity": null, "raman_active": true, "kinetic_energy": "O 100%", "motion": "stretches O–O"}]}, "ground_state": {"method": "r²SCAN+U", "program": "dft", "energy_above_hull_meV_per_atom": 169, "magnetic_order": "antiferromagnetic"}, "notes_on_the_results": {"notes": ["The Born charges, as means over directions and each element's atoms, are 4.33 for La, 2.43 for Ni and −1.69 for O. A line's dipole needn't follow from the mean Born charges, since their principal values run from 0.92 to 3.52 for Ni and from −3.23 to −0.52 for O."]}, "run_times": {"this_property": ["r²SCAN+U finite-difference Γ-point phonons with their ground state (12 atoms, 160 k-points, spin-polarised): 18 min on 16 vCPUs (AMD EPYC).", "r²SCAN+U single point with Berry-phase polarisation, 12 runs (12 atoms, 378 k-points, spin-polarised): 94 s to 4.2 min each on 16 vCPUs, summing to 30 min.", "r²SCAN+U single point with Berry-phase polarisation, 7 runs (12 atoms, 378 k-points, spin-polarised): 25 to 27 s each on one H100 GPU, summing to 3.0 min.", "HSE06 single point (12 atoms, 60 k-points, spin-polarised): 6.6 min on 16 vCPUs (Intel Xeon Platinum 8259CL).", "HSE06 DFPT permittivity and Born charges with their ground state (12 atoms, 60 k-points, 96-point k-mesh for the field's response in a reduced basis, 480-point k-mesh for the sum of the electric susceptibility, 12-point k-mesh for the exact exchange in that response, spin-polarised): 18 min on 32 vCPUs (AMD EPYC).", "Together these used 24 vCPU-hours and 3.0 min of an H100."]}}